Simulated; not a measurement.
{"material": "amorphous As₃₇Te₃₅Se₂₈", "family": "selector and phase-change alloys", "design": {"base": "As", "second": "Te", "second_percent": 35, "third": "Se", "third_percent": 28, "fourth": null, "fourth_percent": 0}, "nominal_atomic_percent": {"As": 37.0, "Se": 28.0, "Te": 35.0}, "method": "One cell of this glass, which learned potentials quenched from the melt and DFT then relaxed. One cell's values scatter about the glass's. The melts were cooled under a load, which was chosen to bring six trial glasses near their measured densities. So fast a quench leaves more disorder than a real glass has, and the composition may really crystallise or unmix. VASP then calculated the cells in r²SCAN+rVV10 at one k-point, without spin. A cell counts as relaxed if no force is over 0.15 eV/Å. A learned potential proposes how the ions follow a strain or a field, and directions in which it slides are pinned. That can leave one cell's modulus a fifth too high. The moduli are Voigt's averages, an upper bound. Neighbours are counted within 0.4 Å of the sum of their covalent radii but not across four-membered rings, and their means are over the atoms. The mean bond length averages each kind of bond's median. The formation energy is from the elements' crystals and molecules, whose runs had their own cutoff and k-meshes, with no correction. The electrons' responses are plain r²SCAN's. The spectrum is of independent electrons on a finer mesh, with the empty bands raised by HSE06's shift. Tauc's line is fitted where α is 100,000 to 400,000 per cm. The index is at 1550 nm, from that spectrum alone. The index leaves out the defects' absorption, below the Tauc gap or under 0.25 eV in r²SCAN. A nearly gapless cell's index can be a fifth from the others'.", "check_against_measurements": {"summary": "Against measurements on chalcogenide films and glasses, this method's mean error, and its root-mean-square error in a change, were: density 3% low and 4% (32 cases, and 1 with no value); Young's modulus 14% low and 20% (32 cases); index 7% high and 11% (18 cases); dielectric constant κ 4% high and 24% (8 cases, and 2 with no value); Tauc gap 22% low and 29% (27 cases). Over amorphous materials of all sorts, they were 1% high and 2% for 50 bond lengths, and 1% high and 13% for 53 coordination numbers. Between like materials the Tauc gap did no better than predicting no change. There were too few cases to judge dielectric constant κ. No formation energy or thermal conductivity was compared.", "properties": {"density": {"bar": "met", "least_change_taken_as_resolved": "10%"}, "Young's modulus": {"bar": "missed, with an error in a change of 20%, against a bar of 13% and 44% for predicting no change", "least_change_taken_as_resolved": "22%"}, "refractive index": {"bar": "missed, with an error in a change of 11%, against a bar of 3.5% and 22% for predicting no change", "least_change_taken_as_resolved": "13%"}, "mean bond length": {"bar": "missed, with an error in a change of 2.7% among films, against a bar of 2% and 22% for predicting no change", "least_change_taken_as_resolved": "4%"}, "mean coordination number": {"bar": "missed, with an error in a change of 13% (15% among films), against a bar of 10% and 69% for predicting no change", "least_change_taken_as_resolved": "17%"}}, "failed": {"Tauc gap, between like materials": "an error in a change of 29%, against a bar of 9% and 24% for predicting no change"}}, "atoms_in_the_cell": {"As": 38, "Se": 29, "Te": 36}, "density_g_per_cm3": 4.962, "youngs_modulus_gpa": 17.615, "mean_coordination": 2.466, "mean_bond_length_angstrom": 2.571, "formation_energy_ev_per_atom": 0.049, "bulk_modulus_gpa": 15.479, "shear_modulus_gpa": 6.722, "failures": [], "structure_from_the_learned_potential": {"cubic_cell_side_angstrom": 14.79, "positions_angstrom": {"As": [[2.52, 7.462, 12.75], [10.769, 1.318, 13.619], [7.772, 3.241, 14.539], [4.768, 3.269, 1.551], [1.106, 8.405, 9.687], [7.336, 14.33, 11.985], [13.177, 12.502, 11.543], [9.376, 4.868, 13.553], [0.079, 12.751, 13.329], [1.467, 13.374, 9.52], [10.51, 6.007, 9.986], [9.356, 1.673, 0.82], [3.541, 11.495, 1.571], [1.073, 8.091, 6.122], [11.921, 13.351, 3.574], [12.008, 9.27, 10.077], [6.458, 10.168, 0.251], [9.397, 11.858, 9.778], [5.83, 13.189, 0.324], [4.772, 8.267, 6.279], [0.945, 9.258, 11.996], [1.451, 4.587, 1.278], [13.253, 6.078, 1.632], [12.475, 5.005, 7.227], [8.326, 9.249, 7.548], [2.793, 10.879, 11.783], [0.43, 14.784, 7.692], [8.356, 7.941, 2.136], [12.667, 1.604, 9.834], [0.255, 10.51, 3.164], [3.492, 13.018, 14.381], [8.155, 10.641, 13.231], [3.969, 13.93, 6.765], [5.213, 13.834, 8.952], [3.238, 7.333, 10.359], [5.742, 2.305, 10.898], [13.917, 10.961, 5.365], [3.894, 9.426, 13.448]], "Se": [[11.612, 11.235, 4.749], [6.541, 12.066, 12.041], [1.136, 5.827, 5.241], [11.169, 10.954, 8.474], [7.964, 9.878, 5.254], [7.466, 11.295, 8.471], [9.3, 12.249, 14.608], [10.017, 8.208, 10.891], [2.478, 1.033, 6.946], [13.549, 8.539, 5.552], [4.125, 2.965, 3.886], [13.934, 14.121, 4.511], [14.602, 11.639, 9.765], [0.674, 6.695, 2.277], [10.201, 7.792, 0.608], [6.604, 0.413, 14.076], [10.915, 6.778, 7.75], [2.139, 9.38, 4.413], [12.327, 14.256, 8.837], [2.432, 9.596, 0.579], [6.974, 4.207, 1.868], [8.013, 10.35, 2.13], [3.67, 5.429, 1.267], [8.205, 5.251, 9.855], [13.2, 13.748, 14.733], [12.115, 10.351, 12.199], [6.415, 7.822, 7.96], [6.899, 0.657, 8.476], [0.06, 2.017, 8.962]], "Te": [[9.524, 2.837, 11.819], [14.174, 6.477, 10.049], [2.468, 2.211, 13.454], [11.072, 2.893, 8.033], [0.188, 0.18, 11.974], [7.851, 1.921, 4.677], [13.51, 4.124, 13.132], [8.112, 6.007, 5.041], [4.591, 4.374, 9.763], [13.209, 6.755, 13.846], [4.74, 3.762, 12.986], [13.107, 1.778, 2.372], [11.585, 4.719, 4.777], [3.898, 0.405, 10.818], [0.886, 4.532, 11.446], [5.541, 10.613, 5.388], [9.697, 14.506, 9.039], [12.612, 11.801, 1.538], [12.361, 2.024, 5.104], [1.646, 12.743, 3.065], [7.505, 6.214, 12.232], [11.195, 3.507, 1.309], [9.935, 13.749, 12.568], [2.429, 0.28, 0.874], [6.524, 7.471, 0.315], [11.93, 8.169, 2.521], [4.55, 4.323, 6.978], [5.599, 6.721, 4.25], [8.045, 13.683, 3.155], [1.796, 4.765, 7.458], [1.619, 2.812, 3.306], [2.36, 11.97, 7.351], [5.399, 14.48, 2.55], [7.745, 14.22, 5.894], [4.442, 9.64, 10.118], [7.741, 3.845, 6.743]]}}, "structure_relaxed_by_dft": {"cubic_cell_side_angstrom": 14.823, "positions_angstrom": {"As": [[2.489, 7.273, 12.925], [10.466, 1.448, 14.025], [7.377, 3.497, 0.03], [4.518, 3.435, 1.926], [1.904, 8.032, 9.609], [7.18, 14.641, 11.992], [13.426, 12.57, 11.323], [9.141, 4.985, 13.838], [0.009, 12.807, 13.392], [1.83, 13.337, 9.506], [10.823, 6.02, 10.24], [8.873, 1.803, 1.078], [3.551, 11.307, 1.751], [0.075, 8.023, 6.394], [11.833, 13.729, 3.595], [12.276, 9.323, 10.119], [6.379, 10.252, 0.161], [9.744, 11.914, 9.845], [5.672, 13.276, 0.3], [4.846, 8.33, 6.697], [0.964, 8.875, 11.738], [1.192, 4.591, 1.095], [12.942, 6.095, 0.951], [12.659, 4.749, 7.368], [8.552, 9.347, 7.576], [2.691, 10.669, 12.015], [0.594, 0.023, 7.87], [8.588, 8.006, 1.676], [12.859, 1.387, 9.839], [0.126, 10.485, 3.484], [3.25, 12.945, 14.671], [7.999, 10.857, 13.104], [4.031, 14.177, 6.554], [5.044, 13.888, 8.879], [3.899, 7.221, 10.858], [5.707, 2.861, 10.555], [13.568, 11.054, 5.505], [3.671, 9.242, 13.822]], "Se": [[11.363, 11.615, 4.72], [6.386, 12.392, 11.955], [0.166, 5.814, 5.466], [11.49, 10.991, 8.514], [7.95, 9.96, 5.323], [7.727, 11.357, 8.62], [9.128, 12.368, 14.564], [10.244, 8.341, 10.883], [2.439, 1.128, 6.762], [12.886, 8.726, 5.283], [3.596, 3.487, 4.169], [13.932, 14.343, 4.491], [0.199, 11.553, 9.764], [0.289, 6.715, 1.803], [10.02, 8.278, 14.558], [6.274, 0.534, 14.115], [11.437, 6.757, 8.026], [1.635, 9.281, 4.995], [12.551, 14.41, 8.236], [2.161, 9.535, 0.878], [6.724, 4.46, 2.186], [7.967, 10.301, 2.041], [3.419, 5.457, 1.167], [8.489, 5.358, 9.993], [12.955, 13.809, 14.536], [12.309, 10.61, 12.169], [6.672, 7.923, 8.179], [7.229, 0.098, 8.64], [0.153, 2.134, 8.985]], "Te": [[9.397, 2.978, 12.137], [0.659, 5.691, 9.55], [2.642, 1.495, 13.559], [11.112, 3.108, 8.798], [0.477, 0.237, 12.2], [8.247, 1.299, 4.655], [13.582, 3.431, 12.674], [8.248, 6.422, 5.094], [4.924, 4.662, 8.75], [13.11, 6.106, 13.13], [4.655, 3.976, 12.664], [12.843, 1.96, 2.38], [11.407, 4.634, 5.059], [3.914, 0.931, 10.33], [1.613, 3.829, 12.18], [5.544, 10.668, 5.718], [10.066, 14.476, 9.072], [12.425, 12.11, 1.586], [12.569, 1.902, 5.175], [1.905, 12.486, 3.509], [7.606, 6.458, 12.208], [10.748, 3.6, 1.598], [9.803, 13.982, 12.62], [2.127, 0.025, 1.318], [6.344, 7.612, 0.262], [12.105, 8.59, 1.157], [5.85, 3.135, 6.657], [5.616, 6.772, 4.661], [7.984, 13.635, 3.19], [2.047, 5.14, 7.194], [1.264, 2.943, 3.226], [2.415, 12.192, 7.127], [5.33, 14.36, 2.654], [7.739, 13.807, 6.211], [4.692, 9.73, 10.588], [8.544, 3.871, 6.401]]}}, "run_times": ["melt and quench on a learned NEP in LAMMPS, and an anneal on PET-MAD-S 1.6, 6 runs (97 to 103 atoms): 909 to 1,019 s each on 4 vCPUs (AMD EPYC).", "r²SCAN+rVV10 relaxation in VASP, 6 runs (97 to 103 atoms): 550 to 4,424 s each on 16 vCPUs (AMD EPYC, Intel Xeon).", "r²SCAN response to a field in VASP, 4 runs (97 to 103 atoms): 1,950 to 2,925 s each on 16 vCPUs (AMD EPYC, Intel Xeon).", "r²SCAN+rVV10 force constants in VASP, 4 runs (97 to 103 atoms): 756 to 966 s each on 16 vCPUs (AMD EPYC).", "r²SCAN+rVV10 elastic constants in VASP, 6 runs (97 to 103 atoms): 542 to 1,889 s each on 16 vCPUs (AMD EPYC, Intel Xeon).", "HSE06 levels in VASP, 4 runs (97 to 103 atoms): 151 to 319 s each on 16 vCPUs (AMD EPYC, Intel Xeon).", "r²SCAN optical spectrum in VASP, 4 runs (97 to 103 atoms): 415 to 866 s each on 16 vCPUs (AMD EPYC, Intel Xeon)."]}